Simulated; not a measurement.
{"formula": "Y3GaS6", "space_group": "Cmc2_1", "property": "self-trapping of a carrier as a small polaron", "of": {"carrier": "electron"}, "method": {"name": "r²SCAN supercell at one k-point, searched from several distortions in PBEsol, with the carrier's self-interaction avoided by taking its energy from an orbital of the distorted, neutral cell and its forces from a run with a twentieth of it, and corrected for the cell's size", "program": "VASP 6.6.1, with our DFT code for the permittivities, and pydefect 0.10.1 for the correction", "known_error": "In 34 cases in oxides and halides, of which only three were free holes, it agreed with measurement on whether a carrier traps itself."}, "notes": ["A starting distortion around a single atom was calculated for Y and Ga, and for no other element.", "Only a few of the crystal's bonds and sites were distorted, so a trap elsewhere isn't ruled out.", "The remaining notes are on the crystal's structure and ground state.", "The gap in r²SCAN is typically 20 to 30% too narrow, by our tests."], "caution": "Some of these results are doubtful; see the notes after them.", "structure": {"cell": {"a": 10.694, "b": 13.287, "c": 6.451}, "sites": [["Y", "4a", 0, 0.0984, 0], ["Y", "8b", 0.185, 0.4002, 0.0875], ["Ga", "4a", 0, 0.2996, 0.6251], ["S", "4a", 0, 0.2832, 0.2758], ["S", "4a", 0, 0.459, 0.7691], ["S", "8b", 0.1626, 0.03, 0.2928], ["S", "8b", 0.1647, 0.2331, 0.8025]], "relaxed_in": "r²SCAN", "starting_structure": "a calculated one from the Materials Project"}, "values": {"trapping_energy_eV": 0.0}, "ground_state": {"method": "r²SCAN", "program": "our DFT code", "energy_above_hull_meV_per_atom": 0, "magnetic_order": "none"}, "notes_on_the_results": {"notes": ["The supercell has 60 atoms, and its images lie 10.7 Å apart. In that cell, at one mean-value k-point, away from Γ, VASP relaxed four starting distortions with PBEsol, and then with r²SCAN the lowest that stayed localised and the likeliest that didn't. In r²SCAN, at that k-point, the undistorted cell's lowest empty orbital is 63% on Y, 24% on Ga and 13% on S, counting only what lies within spheres about the atoms, which would miss much of it if it is s-like.", "No self-trapped electron was found. Held on a single Ga (one with 4 S neighbours), it costs 0.06 eV more than a free electron at the conduction-band bottom, and is on the verge of spreading out. So the trapping energy is given as 0, though that cost is within this method's error. A large polaron, wider than the cell, isn't ruled out."]}, "run_times": {"this_property": ["Our DFT code, r²SCAN single point (20 atoms, 24 k-points): 18 s on 4 vCPUs (AMD EPYC).", "Our DFT code, r²SCAN DFPT Γ-point phonons, permittivity and Born charges with their ground state (20 atoms, 48 k-points, further k-points of its own for the field's response): 91 s on 16 vCPUs (AMD EPYC).", "pydefect, finite-size charge corrections, 3 runs: 2 to 3 s each on 4 vCPUs (AMD EPYC), summing to 8 s."]}}